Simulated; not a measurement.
{"formula": "NaCaVO4", "space_group": "Cmcm", "property": "orbital make-up of the electronic states", "method": {"name": "r²SCAN, with Löwdin's projections of the states", "program": "our DFT code", "known_error": "In our tests on 61 crystals, our DFT code and VASP agreed within 0.05 eV on a centre and 1 point on a share nine times in ten, but another choice of orbitals often changes a share by 10 to 60% of itself, and typically moves a centre by 0.1 eV, or by 0.3 for an early metal's d and 0.7 for a metal's p."}, "notes": ["Our DFT code projects the states on free atoms' orbitals, made orthogonal by Löwdin's method, and our own script averages over energy, so counts and shares are approximate.", "A shell's centre is the mean energy of the middle 80% of its filled states, over all its element's atoms, and its marks are the means around their 10% and 90% points. Its count includes its share of the bonds, so a formally empty shell has one too.", "What a shell has below the lowest energy that is counted, as in the 2s bands of N, O and F, is left out, so its count can be short.", "Energies are from the valence-band top, and states are counted down to −12 eV. A shell may have gaps between its marks, so its centre is a mean and needn't be a level. Weight in a distant band can pull a mark far out, and the centre too.", "The shares of the highest filled and the lowest empty state are means over any states that are degenerate with them. Those within 0.3 eV can differ, since a flatter band nearby can outweigh that state.", "The rest of the states lies in shells that aren't named, such as most elements' outer s, or in no orbital, as between the atoms. Most metals' empty p shells aren't projected on, so their neighbours' counts and shares take in part of that weight.", "The empty d shell of Ca is projected on for the shares, and not for the counts.", "The d shell of Ca is wide enough to take in part of the neighbours' states, so its weight in the filled states can be too high.", "The remaining notes are on the crystal's structure and ground state.", "In a chromate or an alkali metal's vanadate, the gap in r²SCAN can be too wide, as four were by 15 to 23% in our tests."], "caution": "The crystal's structure or ground state is in some doubt; see the notes after the results.", "values": {"filled_shells": {"V 3d": {"electrons_per_atom": 3.0, "centre_eV": -2.83, "lower_mark_eV": -3.3, "upper_mark_eV": -2.2}, "O 2p": {"electrons_per_atom": 5.0, "centre_eV": -1.72, "lower_mark_eV": -3.1, "upper_mark_eV": -0.4}}, "shares_within_0.3_eV_of_the_valence_band_top_percent": {"O 2p": 97, "V 3d": 1, "Ca 3d": 1, "the rest": 1}, "shares_within_0.3_eV_of_the_conduction_band_bottom_percent": {"V 3d": 67, "O 2p": 24, "Ca 3d": 5, "the rest": 5}, "shares_of_the_highest_filled_state_percent": {"O 2p": 97, "Ca 3d": 1, "V 3d": 1, "the rest": 1}, "shares_of_the_lowest_empty_state_percent": {"V 3d": 71, "O 2p": 17, "Ca 3d": 9, "the rest": 3}}, "structure": {"cell": {"a": 5.917, "b": 9.263, "c": 7.081}, "sites": [["Na", "4a", 0, 0, 0], ["Ca", "4c", 0, 0.3192, 0.25], ["V", "4c", 0, 0.6453, 0.25], ["O", "8f", 0, 0.2477, 0.5549], ["O", "8g", 0.228, 0.531, 0.25]], "relaxed_in": "r²SCAN", "starting_structure": "a calculated one from the Materials Project"}, "ground_state": {"method": "r²SCAN", "program": "our DFT code", "energy_above_hull_meV_per_atom": 92, "magnetic_order": "none"}, "notes_on_the_results": {"notes": ["The remaining notes are on the crystal's structure and ground state.", "The crystal lies 92 meV per atom above another structure of this formula, one built by analogy with a form of NaCaAsO₄, in space group Pnma."]}, "run_times": {"this_property": ["Our DFT code, r²SCAN single point with density of states, 2 runs (14 atoms, 100 k-points, 968-point k-mesh for the density of states): 14 to 18 s each on 16 vCPUs (AMD EPYC).", "Of these, the runs added for the analysis of the shells (methods run: r²SCAN) used 3.7 vCPU-minutes.", "Of these, the runs added for the analysis of the band edges (methods run: r²SCAN) used 4.8 vCPU-minutes.", "A calculation may also rest on runs that weren't added for it."]}}